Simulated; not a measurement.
{"series": "Permittivity and gap: a (111) superlattice of perovskite SrTiO₃ and BaTiO₃, stress-free", "what_changes": "the number of planes of each", "about": "These values are gathered from the members' own records, and the series may have further members that aren't given here. A pair of members is compared in the methods that have both. The methods disagree on it if two put it in opposite orders, each by more than any stated margin, and it's otherwise too close to tell if one is within that margin. Signs are counted likewise. A percentage is null where the mean size is within the margin. Agreement between methods doesn't show that they're right.", "quantities": [{"quantity": "1000 over the mean static permittivity", "methods_and_checks": [{"for": ["SrTiO₃ alone"], "about": "DFT in VASP at 0 K, in small ordered cells, from structures that the learned potential PET-MAD proposed. Each functional has its own relaxations. A ferroelectric cell's permittivity is that of one frozen domain. So a dopant or strain that makes it more polar can lower it here, and yet raise it at room temperature, by bringing the Curie point nearer. No such permittivity has a check against measurements. Of the checks against measurements that bear on such cells, r²SCAN+rVV10 passed 2 and missed 2, as the members' records say. Undoped SrTiO₃ is slightly ferroelectric here in r²SCAN+rVV10 and PBEsol, but not in the LDA, so a change that undoes this can raise its permittivity. The real crystal isn't polar even when cold, because of its ions' quantum motion, which is left out here."}, {"for": ["3 and 1", "1 and 1", "2 and 2", "1 and 3"], "about": "DFT in VASP at 0 K, in small ordered cells, from structures that the learned potential PET-MAD proposed. Each functional has its own relaxations. A ferroelectric cell's permittivity is that of one frozen domain. So a dopant or strain that makes it more polar can lower it here, and yet raise it at room temperature, by bringing the Curie point nearer. No such permittivity has a check against measurements. Of the checks against measurements that bear on such cells, r²SCAN+rVV10 passed 2 and missed 2, as the members' records say. None was of a superlattice. Undoped SrTiO₃ is slightly ferroelectric here in r²SCAN+rVV10 and PBEsol, but not in the LDA, so a change that undoes this can raise its permittivity. The real crystal isn't polar even when cold, because of its ions' quantum motion, which is left out here."}], "members": [{"member": "SrTiO₃ alone", "note": "By formal charges, its ions' shifts give a polarisation in µC/cm² of 8.6 in r²SCAN+rVV10, 13.5 in PBEsol and 0 in the LDA. Its own record lists a doubt.", "r²SCAN+rVV10": 1.5, "PBEsol": 3.1, "LDA": 1.5}, {"member": "3 and 1", "note": "By formal charges, its ions' shifts give a polarisation in µC/cm² of 14.4 in r²SCAN+rVV10, 16.6 in PBEsol and 8.4 in the LDA. Its own record lists a doubt.", "r²SCAN+rVV10": 4.9, "PBEsol": 5.4, "LDA": 1.7}, {"member": "1 and 1", "note": "By formal charges, its ions' shifts give a polarisation in µC/cm² of 18.4 in r²SCAN+rVV10, 19.3 in PBEsol and 12.9 in the LDA. Its own record lists a doubt.", "r²SCAN+rVV10": 9.2, "PBEsol": 9.0, "LDA": 4.0}, {"member": "2 and 2", "note": "By formal charges, its ions' shifts give a polarisation in µC/cm² of 18.4 in r²SCAN+rVV10, 19.2 in PBEsol and 13.1 in the LDA. Its own record lists a doubt.", "r²SCAN+rVV10": 9.4, "PBEsol": 8.9, "LDA": 4.6}, {"member": "1 and 3", "note": "By formal charges, its ions' shifts give a polarisation in µC/cm² of 21 in r²SCAN+rVV10, 20.9 in PBEsol and 15.1 in the LDA. Its own record lists a doubt.", "r²SCAN+rVV10": 14.0, "PBEsol": 12.4, "LDA": 6.4}], "agreement": {"margin": 0.3, "all methods": {"on_each_member's_sign": {"agree": 5, "disagree": 0}, "on_each_pair's_order": {"agree": 8, "disagree": 0, "too_close_to_tell": 2}}, "PBEsol against r²SCAN+rVV10": {"on_each_member's_sign": {"agree": 5, "disagree": 0}, "on_each_pair's_order": {"agree": 9, "disagree": 0, "too_close_to_tell": 1}, "mean_difference": -0.04, "mean_absolute_difference_as_percent_of_the_mean_size": 11.3, "mean_absolute_difference_in_changes_between_members_as_percent_of_their_mean_size": 25.1}, "LDA against r²SCAN+rVV10": {"on_each_member's_sign": {"agree": 5, "disagree": 0}, "on_each_pair's_order": {"agree": 8, "disagree": 0, "too_close_to_tell": 2}, "mean_difference": -4.16, "mean_absolute_difference_as_percent_of_the_mean_size": 53.3, "mean_absolute_difference_in_changes_between_members_as_percent_of_their_mean_size": 58.3}}}, {"quantity": "the gap, in eV", "methods_and_checks": [{"for": ["SrTiO₃ alone"], "about": "DFT in VASP at 0 K, in small ordered cells, from structures that the learned potential PET-MAD proposed. Each functional has its own relaxations, but for the hybrids and any G₀W₀, which are on the r²SCAN+rVV10 structures. Of the checks against measurements that bear on such cells, HSE06 passed 1 and missed none, as the members' records say."}, {"for": ["3 and 1", "1 and 1", "2 and 2", "1 and 3"], "about": "DFT in VASP at 0 K, in small ordered cells, from structures that the learned potential PET-MAD proposed. Each functional has its own relaxations, but for the hybrids and any G₀W₀, which are on the r²SCAN+rVV10 structures. Of the checks against measurements that bear on such cells, HSE06 passed 1 and missed none, as the members' records say. None was of a superlattice."}], "members": [{"member": "SrTiO₃ alone", "note": "Its own record lists a doubt.", "r²SCAN+rVV10": 2.38, "PBEsol": 2.12, "LDA": 1.98, "HSE06": 3.49, "dielectric-dependent hybrid": 3.42}, {"member": "3 and 1", "note": "Its own record lists a doubt.", "r²SCAN+rVV10": 2.4, "PBEsol": 2.03, "LDA": 1.91, "HSE06": 3.51, "dielectric-dependent hybrid": 3.44}, {"member": "1 and 1", "note": "Its own record lists a doubt.", "r²SCAN+rVV10": 2.52, "PBEsol": 2.14, "LDA": 1.96, "HSE06": 3.63, "dielectric-dependent hybrid": 3.6}, {"member": "2 and 2", "note": "Its own record lists a doubt.", "r²SCAN+rVV10": 2.5, "PBEsol": 2.11, "LDA": 1.95, "HSE06": 3.61, "dielectric-dependent hybrid": 3.56}, {"member": "1 and 3", "note": "Its own record lists a doubt.", "r²SCAN+rVV10": 2.63, "PBEsol": 2.21, "LDA": 2.02, "HSE06": 3.74, "dielectric-dependent hybrid": 3.71}], "agreement": {"margin": 0.02, "all methods": {"on_each_member's_sign": {"agree": 5, "disagree": 0}, "on_each_pair's_order": {"agree": 6, "disagree": 1, "too_close_to_tell": 3}}, "PBEsol against r²SCAN+rVV10": {"on_each_member's_sign": {"agree": 5, "disagree": 0}, "on_each_pair's_order": {"agree": 6, "disagree": 0, "too_close_to_tell": 4}, "mean_difference": -0.364, "mean_absolute_difference_as_percent_of_the_mean_size": 14.6, "mean_absolute_difference_in_changes_between_members_as_percent_of_their_mean_size": 54.8}, "LDA against r²SCAN+rVV10": {"on_each_member's_sign": {"agree": 5, "disagree": 0}, "on_each_pair's_order": {"agree": 6, "disagree": 1, "too_close_to_tell": 3}, "mean_difference": -0.522, "mean_absolute_difference_as_percent_of_the_mean_size": 21.0, "mean_absolute_difference_in_changes_between_members_as_percent_of_their_mean_size": 79.0}, "HSE06 against r²SCAN+rVV10": {"on_each_member's_sign": {"agree": 5, "disagree": 0}, "on_each_pair's_order": {"agree": 8, "disagree": 0, "too_close_to_tell": 2}, "mean_difference": 1.11, "mean_absolute_difference_as_percent_of_the_mean_size": 44.7, "mean_absolute_difference_in_changes_between_members_as_percent_of_their_mean_size": 0.0}, "dielectric-dependent hybrid against r²SCAN+rVV10": {"on_each_member's_sign": {"agree": 5, "disagree": 0}, "on_each_pair's_order": {"agree": 8, "disagree": 0, "too_close_to_tell": 2}, "mean_difference": 1.06, "mean_absolute_difference_as_percent_of_the_mean_size": 42.6, "mean_absolute_difference_in_changes_between_members_as_percent_of_their_mean_size": 19.4}}}, {"quantity": "1000 over the static permittivity normal to the layers", "methods_and_checks": ["DFT in VASP at 0 K, in small ordered cells, from structures that the learned potential PET-MAD proposed. Each functional has its own relaxations. A ferroelectric cell's permittivity is that of one frozen domain. So a dopant or strain that makes it more polar can lower it here, and yet raise it at room temperature, by bringing the Curie point nearer. No such permittivity has a check against measurements. Of the checks against measurements that bear on such cells, r²SCAN+rVV10 passed 2 and missed 2, as the members' records say. None was of a superlattice. Undoped SrTiO₃ is slightly ferroelectric here in r²SCAN+rVV10 and PBEsol, but not in the LDA, so a change that undoes this can raise its permittivity. The real crystal isn't polar even when cold, because of its ions' quantum motion, which is left out here."], "members": [{"member": "3 and 1", "note": "By formal charges, its ions' shifts give a polarisation in µC/cm² of 14.4 in r²SCAN+rVV10, 16.6 in PBEsol and 8.4 in the LDA. Its own record lists a doubt.", "r²SCAN+rVV10": 4.6, "PBEsol": 5.1, "LDA": 1.4}, {"member": "1 and 1", "note": "By formal charges, its ions' shifts give a polarisation in µC/cm² of 18.4 in r²SCAN+rVV10, 19.3 in PBEsol and 12.9 in the LDA. Its own record lists a doubt.", "r²SCAN+rVV10": 16.5, "PBEsol": 15.8, "LDA": 7.1}, {"member": "2 and 2", "note": "By formal charges, its ions' shifts give a polarisation in µC/cm² of 18.4 in r²SCAN+rVV10, 19.2 in PBEsol and 13.1 in the LDA. Its own record lists a doubt.", "r²SCAN+rVV10": 8.7, "PBEsol": 8.3, "LDA": 4.5}, {"member": "1 and 3", "note": "By formal charges, its ions' shifts give a polarisation in µC/cm² of 21 in r²SCAN+rVV10, 20.9 in PBEsol and 15.1 in the LDA. Its own record lists a doubt.", "r²SCAN+rVV10": 24.9, "PBEsol": 21.8, "LDA": 11.8}], "agreement": {"margin": 0.4, "all methods": {"on_each_member's_sign": {"agree": 4, "disagree": 0}, "on_each_pair's_order": {"agree": 6, "disagree": 0}}, "PBEsol against r²SCAN+rVV10": {"on_each_member's_sign": {"agree": 4, "disagree": 0}, "on_each_pair's_order": {"agree": 6, "disagree": 0}, "mean_difference": -0.925, "mean_absolute_difference_as_percent_of_the_mean_size": 8.6, "mean_absolute_difference_in_changes_between_members_as_percent_of_their_mean_size": 16.2}, "LDA against r²SCAN+rVV10": {"on_each_member's_sign": {"agree": 4, "disagree": 0}, "on_each_pair's_order": {"agree": 6, "disagree": 0}, "mean_difference": -7.47, "mean_absolute_difference_as_percent_of_the_mean_size": 54.7, "mean_absolute_difference_in_changes_between_members_as_percent_of_their_mean_size": 50.8}}}, {"quantity": "the permittivity between fields of ±1 MV/cm normal to the layers", "methods_and_checks": ["DFT in VASP at 0 K, in small ordered cells, from structures that the learned potential PET-MAD proposed. Each functional has its own relaxations. Of the checks against measurements that bear on such cells, r²SCAN+rVV10 passed none and missed 1, as the members' records say. None was of a superlattice."], "members": [{"member": "3 and 1", "note": "The field switches it in every functional. Its own record lists a doubt.", "r²SCAN+rVV10": 348.0, "PBEsol": 379.0, "LDA": 303.0}, {"member": "1 and 1", "note": "The field switches it in the LDA. Its own record lists a doubt.", "r²SCAN+rVV10": 65.5, "PBEsol": 68.4, "LDA": 330.0}, {"member": "2 and 2", "note": "The field switches it in every functional. Its own record lists a doubt.", "r²SCAN+rVV10": 391.0, "PBEsol": 402.0, "LDA": 324.0}, {"member": "1 and 3", "note": "The field switches it in the LDA. Its own record lists a doubt.", "r²SCAN+rVV10": 40.4, "PBEsol": 46.9, "LDA": 347.0}], "agreement": {"margin": 9.7, "all methods": {"on_each_member's_sign": {"agree": 4, "disagree": 0}, "on_each_pair's_order": {"agree": 1, "disagree": 4, "too_close_to_tell": 1}}, "PBEsol against r²SCAN+rVV10": {"on_each_member's_sign": {"agree": 4, "disagree": 0}, "on_each_pair's_order": {"agree": 6, "disagree": 0}, "mean_difference": 12.9, "mean_absolute_difference_as_percent_of_the_mean_size": 6.1, "mean_absolute_difference_in_changes_between_members_as_percent_of_their_mean_size": 6.7}, "LDA against r²SCAN+rVV10": {"on_each_member's_sign": {"agree": 4, "disagree": 0}, "on_each_pair's_order": {"agree": 1, "disagree": 4, "too_close_to_tell": 1}, "mean_difference": 115.0, "mean_absolute_difference_as_percent_of_the_mean_size": 80.8, "mean_absolute_difference_in_changes_between_members_as_percent_of_their_mean_size": 107.2}}}]}